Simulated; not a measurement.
{"formula": "Nb2V4C3S3", "space_group": "C2/c", "property": "relaxed structure and formation energy", "method": {"name": "r²SCAN", "program": "dft", "known_error": "On magnetic metals in our tests, it missed measured formation enthalpies by 0.08 eV per atom and volumes by 2% on average. Its competing phases and elements may have used any of our builds. Put on one zero, their energies agreed within 0.13 meV per atom in nine of ten, but about one magnetic run in fifty ended in another state."}, "notes": ["A learned potential took the relaxation's first steps, and DFT finished it. No distortion of lower symmetry was looked for, except any that an order of spins or orbitals brings, so the crystal may be unstable against one.", "The hull is built from a list of measured and predicted phases of these elements, in the same method. Most of those were relaxed by a learned potential and then loosely by DFT, which in a few left the potential's cell as it was.", "In our tests the cohesive energies of 22 transition metals missed by 0.4 eV per atom on average, and a compound carries its elements' errors in proportion.", "The states at the Fermi level are averaged over about 0.1 eV.", "A label such as V1 counts that element's sites, in the structure's order.", "Our list of phases has no other structure of this formula, so none was compared.", "r²SCAN can give a metal moments that are too large, or that the real one lacks, and can choose the wrong order."], "structure": {"cell": {"a": 9.619, "b": 5.516, "c": 11.561, "beta": 106.02}, "sites": [["Nb", "8f", 0.0489, 0.0814, 0.9011], ["V", "8f", 0.116, 0.4175, 0.091], ["V", "8f", 0.2231, 0.4157, 0.4069], ["C", "4c", 0.25, 0.25, 0], ["C", "8f", 0.0845, 0.2659, 0.4972], ["S", "4e", 0, 0.5681, 0.25], ["S", "8f", 0.1752, 0.0906, 0.2511]], "relaxed_in": "r²SCAN", "before_relaxation": {"source": "a calculated one from the Open Quantum Materials Database", "space_group": "C2/c", "cell": {"a": 9.56, "b": 5.511, "c": 11.563, "beta": 105.93}, "sites": [["Nb", "8f", 0.0493, 0.0828, 0.8985], ["V", "8f", 0.1135, 0.4159, 0.0902], ["V", "8f", 0.2203, 0.4169, 0.4096], ["C", "4c", 0.25, 0.25, 0], ["C", "8f", 0.0866, 0.2601, 0.5], ["S", "4e", 0, 0.5627, 0.25], ["S", "8f", 0.1773, 0.0937, 0.2504]]}}, "values": {"formation_energy_eV_per_atom": -0.872, "energy_above_hull_meV_per_atom": 114, "cohesive_energy_eV_per_atom": 6.14, "band_gap_eV": 0.0, "states_at_fermi_level_per_eV_per_atom": 0.46, "unenhanced_sommerfeld_coefficient_mJ_per_K2_per_mol_of_atoms": 1.08, "density_g_per_cm3": 5.88, "volume_Å3_per_atom": 12.28, "magnetic_order": "antiferromagnetic", "kind_of_order_is_decided_in_this_method": true, "net_moment_μB_per_formula_unit": 0.0, "dimensions_of_bonding": 3, "is_polar": false, "nearest_neighbours_Å": {"V–C": 2.03, "Nb–C": 2.17, "V–S": 2.49}, "neighbours": {"Nb": "3 C (1 at 2.17, 1 at 2.19 and 1 at 2.21 Å), 3 S at 2.56 Å, 8 V (2 at 2.81 and 6 at 3.15 to 3.23 Å) and 2 Nb at 2.85 and 3.36 Å [NbC₃S₃ octahedron, angles 81 to 100°]", "V1": "3 C (1 at 2.03 and 2 at 2.09 Å), 3 S (1 at 2.50, 1 at 2.53 and 1 at 2.54 Å), 5 V (2 at 2.76 and 3 at 3.15 to 3.27 Å) and 4 Nb (1 at 2.81, 1 at 3.19 and 2 at 3.20 Å) [VC₃S₃ octahedron, angles 76 to 101°]", "V2": "3 C (1 at 2.08, 1 at 2.11 and 1 at 2.13 Å), 3 S (2 at 2.49 and 1 at 2.54 Å), 5 V (2 at 2.76 and 3 at 3.15 to 3.27 Å) and 4 Nb (1 at 2.81 and 3 at 3.15 to 3.23 Å) [VC₃S₃ octahedron, angles 77 to 100°]", "C1 and C2": "4 V at 2.03 to 2.13 Å and 2 Nb at 2.17 to 2.21 Å", "S1": "4 V at 2.54 Å and 2 Nb at 2.56 Å", "S2": "4 V (2 at 2.49, 1 at 2.50 and 1 at 2.53 Å) and 2 Nb at 2.56 Å"}, "lowest_mixture_of_other_formulas": [{"formula": "V6C5", "space_group": "P3_112", "share_of_atoms": 0.382, "formation_energy_eV_per_atom": -0.662, "structure_is_from": "the Materials Project"}, {"formula": "Nb3VS6", "space_group": "P6_322", "share_of_atoms": 0.25, "formation_energy_eV_per_atom": -1.408, "structure_is_from": "the Materials Project"}, {"formula": "VS", "space_group": "P6_3/mmc", "share_of_atoms": 0.2, "formation_energy_eV_per_atom": -1.319, "structure_is_from": "the Materials Project"}, {"formula": "Nb6C5", "space_group": "C2/m", "share_of_atoms": 0.168, "formation_energy_eV_per_atom": -0.699, "structure_is_from": "the Materials Project"}], "energy_above_that_mixture_meV_per_atom": 114}, "notes_on_the_results": {"notes": ["Through its 3 C and 3 S, Nb shares a face with 1 Nb, edges with 1 Nb and 8 V, and corners with 1 Nb (Nb–C–Nb 180°) and 8 V. Through its 3 C and 3 S, each V shares a face with 1 V, edges with 4 Nb and 5 V, and corners with 4 Nb and 5 V (V–C/S–V 141 to 180°).", "The formation energy is relative to bcc Nb, bcc V, graphite and orthorhombic S₈."]}, "run_times": {"relaxation_and_ground_state": ["The learned potential PET-OMat, first guess at the structure, which DFT may not use (24 atoms): 11 s on 4 vCPUs (AMD EPYC).", "r²SCAN single point (24 atoms, 36 k-points, spin-polarised): 42 s on 4 vCPUs (Intel Xeon).", "r²SCAN single point, 56 runs: from 16 s (24 atoms, 120 k-points, light settings) to 7.0 min (24 atoms, 120 k-points, spin-polarised, light settings) on 16 vCPUs, summing to 87 min.", "r²SCAN relaxation, 4 runs (spin-polarised): from 53 s (24 atoms, 144 k-points, 7 steps) to 92 s (24 atoms, 144 k-points, 6 steps) on 16 vCPUs, summing to 5.1 min.", "r²SCAN single point, 2 runs (24 atoms, 120 k-points, spin-polarised, light settings): 3.3 to 4.3 min each on 16 vCPUs (Intel Xeon).", "r²SCAN single point with band energies (48 atoms, 192 k-points, bands at 141 k-points, spin-polarised): 4.9 min on 16 vCPUs (Intel Xeon).", "Together these used 28 vCPU-hours."]}}